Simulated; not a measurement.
{"property": "core-level binding energies and their shifts (XPS)", "surface": "bare W(110)", "species": "PhSH (benzenethiol), after a reaction on the surface. It is split into C6H5S (bonded to the surface's W) and H (bonded to the surface's W). Within the adsorbate 1 S–H bond opened.", "structure_from": "r²SCAN+rVV10 in our DFT code relaxed it, after a search with a learned potential. That search was for the whole adsorbate and met this product on the way, so other products may lie lower, and the barrier to it wasn't calculated. In that functional it lies at -5.91 eV from the clean slab and the free adsorbate.", "series": ["Core levels of the products of the adsorption of H2S and the thiols, RSH, on bare W(110), changing the group R", "Core levels of the products of the adsorption of substituted benzenes on bare W(110), changing the substituent", "Core levels of the products of the adsorption of PhSH on the close-packed faces of bare metals, changing the metal", "Core levels of the products of the adsorption of PhSH on the metals, nitrides and oxides that meet in selective deposition, changing the surface"], "slab": "The slab was cut from the bulk crystal, with 4 atomic layers. The lowest 2 are held at the bulk's places. Here its cell has 64 W, S, 6 C and 6 H in all, on 1.13 nm², which makes 0.88 of the added species per nm².", "definition": "A binding energy is the energy that takes one electron out of that atom's core shell, with the other electrons relaxed and the nuclei held, as in the main line of an X-ray photoelectron spectrum (XPS). It counts from the Fermi level. For a shift from a gas, the clean face's work function is added. A shift is this line less the other, so that a positive one is a higher binding energy. Its initial-state part is the change in the depth of the shell's Kohn–Sham level without a hole, and its final-state part is the rest, which is negative where the hole is better screened. Satellites, multiplets and vibrations are left out.", "method": "Plane-wave PAW DFT in VASP 6.6.1, in r²SCAN, RPBE and PBEsol, all on that one structure, with a cutoff of 450 eV, real-space projectors, Gaussian smearing of 0.15 eV, a Γ-centred 3×3 mesh, and the Coulomb kernel cut off across the vacuum. The PAW files are W_sv_GW, S_GW, C and H. Each energy is the difference of two self-consistent total energies, with and without the hole (ΔSCF). The hole is spherical and has no spin, and the rest of the core is frozen. The runs have no spin. The electron goes to the Fermi level. Our own classical correction, for a charge and its mirror image with the calculated dipole, takes out the repulsion of the hole's periodic images. Charges are Bader's, from critic2, and count the hole's own. They're only a rough guide to a shift, since a hole makes its atom's basin swell, and the border between two atoms of one element moves easily. So a species' gain of Bader electrons overstates what the hole draws from the slab, most of all where its atom is bonded to the surface. A bond here is a distance within about 0.4 Å of the sum of two covalent radii.", "scale": "The calculation gives only differences, so each functional is made to match one measured line of each element, which no shift depends on: S 2p3/2 at 170.2 eV in H2S gas (as given by Jolly, 1980); C 1s at 290.84 eV in CH4 gas (as given by Wang and Chong, 2025); W 4f7/2 at 31.4 eV from the Fermi level in tungsten (as given by the X-Ray Data Booklet).", "known_errors": "Our lab check was on faces of metals, clean and with atoms or small molecules. r²SCAN missed 19 measured shifts of the substrate's own top atoms by 0.07 eV on average, or 20% of their mean size (RPBE by 0.06 eV and PBEsol by 0.06 eV), and by 0.1 at most, and had the right sign in 15 of the 15 of 0.2 eV or more. It missed 34 binding energies by 0.20 eV on average, or 0.05% (RPBE by 0.26 eV and PBEsol by 0.27 eV), and by 0.7 at most. In a change of those from one species or surface to another it missed by 0.29 eV, or 23% of the changes' mean size. That met our own marks. It had no case like this one, with such a species on this sort of substrate, so these values' errors may be larger. On the molecules by which we chose the PAW files, r²SCAN's shifts differed on average from those of all-electron PySCF, whose whole core relaxes, by 0.29 eV for S (6%; 6 molecules; 0.05 eV in the final-state part alone), 0.05 eV for C (1%; 10 molecules; 0.03 eV in the final-state part alone) and 0.07 eV for W (1%; 4 molecules; 0.03 eV in the final-state part alone). In tests on Al, Cu or Ru, a line moved by 0.02 eV on average and 0.07 at most with the holes twice as far apart, at the same coverage (6 holes, in PBEsol); by 0.01 eV on average and 0.02 at most with a finer k-mesh (6 holes, in PBEsol); by 0.04 eV on average and 0.14 at most with a cutoff of 600 eV and exact projectors (6 holes, in r²SCAN). At the top of a tall species the holes' distance moved one by 0.11 eV. No thicker slab of a metal was tested. No shift of a surface species from a free molecule was checked against measurements, and such a one also has the error of the face's vacuum level. The lines are for this coverage, and include the field of the species in the other cells. In three PBEsol tests outside metals, a quarter of the coverage moved a line by 0.14 to 0.37 eV, or 14 to 27% of the species' change to the vacuum level. A line also depends on its structure: bonds 0.02 Å shorter moved one molecule's Hf 4f by 0.22 eV.", "not_calculated": "The lines of 3 further sorts of atom in or beside the species.", "substrate": {"about": "Its own lines are of a hole in a supercell of 64 atoms of the bulk crystal, at the slab's calculated lattice. The scales' crystals have lattices of their own, so even a pure metal's line can differ a little from the one that sets its scale.", "binding_energy_eV": {"W 4f7/2": {"r²SCAN": 31.39, "RPBE": 31.39, "PBEsol": 31.39}}, "clean_face's_work_function_eV": {"r²SCAN": 4.92, "RPBE": 4.68, "PBEsol": 4.92}, "work_function_with_the_species_in_r²SCAN_eV": 4.1}, "lines": [{"line": "S 2p3/2", "atom": "S1", "which_is": "S in C6H5S, bonded to C, and to 3 W of the surface", "atoms_like_it_with_itself": 1, "bond_lengths_ang": {"C": [1.83], "surface W": [2.49, 2.51, 2.52]}, "height_over_the_clean_face's_outermost_heavy_atom_ang": 1.9, "binding_energy_eV": {"r²SCAN": 163.03, "RPBE": 163.07, "PBEsol": 163.12}, "shifts": [{"from": "free PhSH's S bonded to H and C", "eV": {"r²SCAN": -1.46, "RPBE": -1.6, "PBEsol": -1.4}, "initial-state_part_in_r²SCAN_eV": 1.85, "final-state_part_in_r²SCAN_eV": -3.31}], "in_r²SCAN": {"bader_charge_without_and_with_the_hole_e": [-0.49, -0.44], "species'_gain_of_bader_electrons_with_the_hole": 0.83, "correction_for_the_hole's_images_already_included_eV": 0.0}}, {"line": "C 1s", "atom": "C2", "which_is": "C in C6H5S, bonded to H and 2 C, and to 2 W of the surface", "atoms_like_it_with_itself": 1, "bond_lengths_ang": {"H": [1.11], "C": [1.47, 1.47], "surface W": [2.48, 2.58]}, "height_over_the_clean_face's_outermost_heavy_atom_ang": 2.0, "binding_energy_eV": {"r²SCAN": 284.62, "RPBE": 284.65, "PBEsol": 284.76}, "shifts": [{"from": "free PhSH's C bonded to H and 2 C (the one at 290.09 eV in r²SCAN, 1.39 and 1.39 Å from its heavy neighbours)", "eV": {"r²SCAN": -0.56, "RPBE": -0.66, "PBEsol": -0.49}, "initial-state_part_in_r²SCAN_eV": 2.23, "final-state_part_in_r²SCAN_eV": -2.79}], "in_r²SCAN": {"bader_charge_without_and_with_the_hole_e": [-0.32, -1.22], "species'_gain_of_bader_electrons_with_the_hole": 0.82, "correction_for_the_hole's_images_already_included_eV": 0.0}}, {"line": "C 1s", "atom": "C3", "which_is": "C in C6H5S, bonded to H and 2 C, and to W of the surface", "atoms_like_it_with_itself": 2, "bond_lengths_ang": {"H": [1.08], "C": [1.44, 1.47], "surface W": [2.2]}, "height_over_the_clean_face's_outermost_heavy_atom_ang": 2.3, "binding_energy_eV": {"r²SCAN": 283.94, "RPBE": 283.97, "PBEsol": 284.07}, "shifts": [{"from": "free PhSH's C bonded to H and 2 C (the mean of 2 such atoms, at 290.37 eV in r²SCAN)", "eV": {"r²SCAN": -1.51, "RPBE": -1.6, "PBEsol": -1.44}, "initial-state_part_in_r²SCAN_eV": 1.22, "final-state_part_in_r²SCAN_eV": -2.73}], "in_r²SCAN": {"bader_charge_without_and_with_the_hole_e": [-0.15, -1.27], "species'_gain_of_bader_electrons_with_the_hole": 0.87, "correction_for_the_hole's_images_already_included_eV": 0.0}}, {"line": "C 1s", "atom": "C4", "which_is": "C in C6H5S, bonded to H and 2 C, and to W of the surface", "atoms_like_it_with_itself": 2, "bond_lengths_ang": {"H": [1.09], "C": [1.44, 1.44], "surface W": [2.53]}, "height_over_the_clean_face's_outermost_heavy_atom_ang": 2.2, "binding_energy_eV": {"r²SCAN": 284.79, "RPBE": 284.76, "PBEsol": 284.86}, "shifts": [{"from": "free PhSH's C bonded to H and 2 C (the mean of 2 such atoms, at 290.26 eV in r²SCAN)", "eV": {"r²SCAN": -0.56, "RPBE": -0.72, "PBEsol": -0.56}, "initial-state_part_in_r²SCAN_eV": 2.18, "final-state_part_in_r²SCAN_eV": -2.74}], "in_r²SCAN": {"bader_charge_without_and_with_the_hole_e": [-0.21, -1.23], "species'_gain_of_bader_electrons_with_the_hole": 0.85, "correction_for_the_hole's_images_already_included_eV": 0.0}}, {"line": "C 1s", "atom": "C5", "which_is": "C in C6H5S, bonded to 2 C and S, and to W of the surface", "atoms_like_it_with_itself": 1, "bond_lengths_ang": {"C": [1.44, 1.45], "S": [1.83], "surface W": [2.16]}, "height_over_the_clean_face's_outermost_heavy_atom_ang": 2.2, "binding_energy_eV": {"r²SCAN": 284.37, "RPBE": 284.37, "PBEsol": 284.53}, "shifts": [{"from": "free PhSH's C bonded to 2 C and S", "eV": {"r²SCAN": -1.86, "RPBE": -1.96, "PBEsol": -1.8}, "initial-state_part_in_r²SCAN_eV": 1.27, "final-state_part_in_r²SCAN_eV": -3.13}], "in_r²SCAN": {"bader_charge_without_and_with_the_hole_e": [-0.34, -1.23], "species'_gain_of_bader_electrons_with_the_hole": 0.98, "correction_for_the_hole's_images_already_included_eV": 0.0}}, {"line": "W 4f7/2", "atom": "W6", "which_is": "surface W bonded to 10 W, and to 3 C of the species", "atoms_like_it_with_itself": 1, "bond_lengths_ang": {"W": "2.71 to 3.21", "species C": [2.2, 2.52, 2.58]}, "height_over_the_clean_face's_outermost_heavy_atom_ang": 0.1, "binding_energy_eV": {"r²SCAN": 31.27, "RPBE": 31.27, "PBEsol": 31.28}, "shifts": [{"from": "the substrate's own line", "eV": {"r²SCAN": -0.12, "RPBE": -0.12, "PBEsol": -0.12}, "initial-state_part_in_r²SCAN_eV": -0.02, "final-state_part_in_r²SCAN_eV": -0.1}], "in_r²SCAN": {"bader_charge_without_and_with_the_hole_e": [0.32, -0.28], "correction_for_the_hole's_images_already_included_eV": 0.0}}, {"line": "W 4f7/2", "atom": "W7", "which_is": "surface W bonded to H and 10 W", "atoms_like_it_with_itself": 2, "bond_lengths_ang": {"H": [1.91], "W": "2.66 to 3.19"}, "height_over_the_clean_face's_outermost_heavy_atom_ang": 0.0, "binding_energy_eV": {"r²SCAN": 31.16, "RPBE": 31.17, "PBEsol": 31.17}, "shifts": [{"from": "the substrate's own line", "eV": {"r²SCAN": -0.23, "RPBE": -0.22, "PBEsol": -0.22}, "initial-state_part_in_r²SCAN_eV": -0.11, "final-state_part_in_r²SCAN_eV": -0.12}], "in_r²SCAN": {"bader_charge_without_and_with_the_hole_e": [0.14, -0.45], "range_of_the_like_atoms'_initial-state_shifts_from_this_one_eV": [0.0, 0.11], "correction_for_the_hole's_images_already_included_eV": 0.0}}, {"line": "W 4f7/2", "atom": "W8", "which_is": "surface W bonded to H and 10 W, and to S of the species", "atoms_like_it_with_itself": 1, "bond_lengths_ang": {"H": [2.01], "W": "2.72 to 3.19", "species S": [2.52]}, "height_over_the_clean_face's_outermost_heavy_atom_ang": 0.1, "binding_energy_eV": {"r²SCAN": 31.33, "RPBE": 31.32, "PBEsol": 31.32}, "shifts": [{"from": "the substrate's own line", "eV": {"r²SCAN": -0.06, "RPBE": -0.07, "PBEsol": -0.07}, "initial-state_part_in_r²SCAN_eV": 0.1, "final-state_part_in_r²SCAN_eV": -0.16}], "in_r²SCAN": {"bader_charge_without_and_with_the_hole_e": [0.28, -0.3], "correction_for_the_hole's_images_already_included_eV": 0.0}}, {"line": "W 4f7/2", "atom": "W9", "which_is": "surface W bonded to 10 W, and to C and S of the species", "atoms_like_it_with_itself": 1, "bond_lengths_ang": {"W": "2.72 to 3.20", "species C": [2.16], "species S": [2.49]}, "height_over_the_clean_face's_outermost_heavy_atom_ang": 0.0, "binding_energy_eV": {"r²SCAN": 31.48, "RPBE": 31.47, "PBEsol": 31.46}, "shifts": [{"from": "the substrate's own line", "eV": {"r²SCAN": 0.09, "RPBE": 0.08, "PBEsol": 0.07}, "initial-state_part_in_r²SCAN_eV": 0.19, "final-state_part_in_r²SCAN_eV": -0.1}], "in_r²SCAN": {"bader_charge_without_and_with_the_hole_e": [0.38, -0.2], "correction_for_the_hole's_images_already_included_eV": 0.0}}], "agreement_of_the_functionals": {"shifts_whose_sign_they_agree_on": 7, "shifts_whose_sign_they_disagree_on": 0, "other_shifts_within_0.1_eV_of_zero_in_one_or_more": 2, "their_mean_span": "0.10 eV, or 14% of the shifts' mean size"}, "clean_face's_top_atoms'_binding_energies_in_r²SCAN_eV": ["W bonded to 10 W, 0.0 Å deep: 31.16", "W bonded to 14 W, 2.2 Å deep: 31.40"], "structure": {"about": "In Å, with z along the outward normal. The atoms with lines are numbered, and the rest of the species and the slab's nearest atoms follow.", "cell_ang": [[10.951, 0.0, 0.0], [-3.65, 10.325, 0.0], [0.0, 0.0, 20.0]], "atoms": ["S1 0.00 0.00 0.00", "C2 -3.79 2.69 0.08", "C3 -3.96 1.26 0.36", "C4 -2.79 0.44 0.28", "C5 -1.47 1.05 0.29", "W6 -2.26 3.55 -1.82", "W7 -3.16 6.11 -1.90", "W8 -0.44 -1.66 -1.84", "W9 -1.37 0.93 -1.86", "C -2.49 3.33 0.36", "C -1.33 2.49 0.27", "H -2.85 -0.60 0.59", "H -4.82 0.92 0.94", "H -4.66 3.31 0.37", "H -2.44 4.26 0.92", "H -0.36 2.90 0.58", "H -4.43 6.99 -0.78", "W -4.12 0.93 -1.81", "W -5.03 3.54 -1.89", "W 1.41 0.93 -1.86", "W -2.28 7.40 -4.06", "W -4.09 4.80 -4.06", "W 0.48 3.54 -1.92", "W -0.44 6.11 -1.91", "W -2.29 -0.36 -4.07", "W 0.45 -0.34 -4.05", "W -0.45 2.25 -4.06", "W -1.36 -2.95 -4.08", "W -1.35 4.82 -4.09", "W -3.22 -1.64 -1.92", "W -3.18 2.23 -4.08", "W 2.33 -1.67 -1.89", "W -5.92 6.10 -1.89", "W 4.10 0.92 -1.91"]}, "run_times": ["the ground state of a slab in VASP, in PBEsol and then RPBE and then r²SCAN (77 atoms): 4,303 s on 16 vCPUs (AMD EPYC).", "a core hole of a slab in VASP, in PBEsol and then RPBE and then r²SCAN, 9 runs (77 atoms): 3,969 to 9,037 s each on 16 vCPUs (AMD EPYC, Intel Xeon)."]}